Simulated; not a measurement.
{"formula": "C18H20CuN4O6", "space_group": "P-1", "property": "dielectric response", "method": {"name": "r²SCAN+rVV10 finite displacements for the vibrations and the Born charges, by forces and Berry phases, and HSE06 perturbation theory for the electronic permittivity, at 0 K, in its magnetic order", "program": "dft", "known_error": "In our tests of this method on magnetic insulators in which HSE06 gave a value, most of them with a U, the electronic permittivity was typically 5% from the measured one (12 crystals, whose mean errors reached 10%), and the static one typically 7% (15, many measured at room temperature, whose mean errors reached 21%), but no tested crystal was molecular or hydrogen-bonded or was made of layers or chains."}, "notes": ["Perturbation theory here doesn't take r²SCAN with spin, so the electronic permittivity is HSE06's, on the same structure.", "Any group that turns in the real crystal, and would add to the static permittivity, is held here in one orientation.", "The indices and the reflectance, at normal incidence, hold well below the gap and above the vibrations, and the polarisability is by Clausius and Mossotti's relation. A single permittivity is a mean over directions, and the single index and the reflectance follow from the mean electronic permittivity. The principal indices are listed lowest first, and the birefringence is their spread.", "Tensors have x along a and y in the plane of a and b, and a Born tensor is that of the atom at its site's listed position, with a row for each direction of the field. An element's sites are numbered in the structure's order.", "The listed frequencies are harmonic, at Γ and transverse, with each degenerate set given once. Stability away from Γ wasn't calculated.", "The remaining notes are on the crystal's structure and ground state.", "r²SCAN binds monovalent Cu in oxides too weakly against divalent Cu and the metal, by about 0.1 eV for each Cu atom in our test against measurement. So it makes Cu₂O unstable against CuO and Cu, though the real one is stable.", "Without a U, the gap in r²SCAN+rVV10 of a compound with moments on an open d shell can be several times too narrow.", "r²SCAN+rVV10 can choose the wrong magnetic order, or give one to a crystal that really has none."], "caution": "Some of these results are doubtful; see the notes after them.", "values": {"static_permittivity": 3.7, "electronic_permittivity": 2.81, "ionic_permittivity": 0.89, "refractive_index": 1.68, "principal_refractive_indices": [1.492, 1.656, 1.858], "birefringence": 0.366, "reflectance_below_the_gap": 0.064, "electronic_polarisability_Å3_per_formula_unit": 40.8, "static_permittivity_tensor": [[3.72, 0.4, -0.38], [0.4, 3.16, -0.63], [-0.38, -0.63, 4.22]], "electronic_permittivity_tensor": [[3.05, 0.35, -0.25], [0.35, 2.42, -0.27], [-0.25, -0.27, 2.95]], "born_charges_e": [{"site": "N1", "mean": -0.51, "tensor": [[-0.84, -0.27, 0.05], [-0.28, -0.34, 0.1], [0.21, 0.15, -0.34]]}, {"site": "N2", "mean": 0.52, "tensor": [[1.2, 0.65, -0.88], [0.87, 0.06, -0.4], [-1.36, -0.53, 0.29]]}, {"site": "H1", "mean": 0.96, "tensor": [[0.3, 0.04, -0.4], [-0.03, 0.68, -0.85], [0.06, -0.6, 1.9]]}, {"site": "H2", "mean": 0.19, "tensor": [[0.21, -0.07, 0.02], [0.02, 0.21, 0], [-0.02, 0.04, 0.14]]}, {"site": "H3", "mean": 0.05, "tensor": [[0.1, -0.08, 0.07], [-0.02, -0.01, -0.02], [0.04, -0.01, 0.06]]}, {"site": "H4", "mean": -0.01, "tensor": [[0.02, 0.12, -0.04], [0.06, 0.06, 0], [-0.02, 0.04, -0.12]]}, {"site": "H5", "mean": 0.07, "tensor": [[-0.04, -0.1, -0.03], [-0.08, 0.21, 0.02], [-0.05, 0.02, 0.03]]}, {"site": "H6", "mean": 0.17, "tensor": [[0.26, 0.04, -0.11], [0.02, 0.13, 0.02], [-0.05, 0.04, 0.12]]}, {"site": "H7", "mean": 0.1, "tensor": [[0.07, 0, 0], [-0.03, 0.19, 0.06], [0.01, 0.08, 0.04]]}, {"site": "H8", "mean": 0.14, "tensor": [[0.14, -0.01, 0.03], [-0.09, 0.17, 0.04], [0, 0.02, 0.1]]}, {"site": "H9", "mean": -0.02, "tensor": [[-0.01, 0, -0.05], [0, 0.06, 0.15], [-0.06, 0.08, -0.13]]}, {"site": "H10", "mean": -0.04, "tensor": [[-0.02, 0.01, 0.04], [0.03, -0.06, -0.15], [0.08, -0.12, -0.05]]}, {"site": "Cu", "mean": 1.71, "tensor": [[1.94, 0.54, -0.5], [0.49, 1.36, 0.3], [-0.44, 0.33, 1.83]]}, {"site": "C1", "mean": 1.48, "tensor": [[0.88, -0.72, 0.33], [-0.66, 1.31, 0.22], [0.83, -0.4, 2.25]]}, {"site": "C2", "mean": -0.07, "tensor": [[0, 0.05, 0.05], [0.02, -0.11, -0.21], [0.04, -0.24, -0.11]]}, {"site": "C3", "mean": 0.21, "tensor": [[0.36, 0.2, -0.37], [0.03, 0.06, -0.22], [0.12, -0.05, 0.21]]}, {"site": "C4", "mean": 0.23, "tensor": [[0.47, 0.02, 0.28], [0.29, 0.1, 0.13], [-0.38, -0.22, 0.12]]}, {"site": "C5", "mean": -0.13, "tensor": [[0.11, -0.22, 0.94], [-0.06, -0.16, 0.37], [0.27, 0.16, -0.33]]}, {"site": "C6", "mean": -0.29, "tensor": [[-0.71, -0.17, 0], [-0.16, -0.16, -0.12], [-0.02, -0.13, 0]]}, {"site": "C7", "mean": 0.14, "tensor": [[0.15, -0.03, 0], [-0.05, 0.08, -0.05], [-0.09, 0.03, 0.17]]}, {"site": "C8", "mean": -0.38, "tensor": [[-0.43, -0.18, 0.31], [-0.28, -0.27, 0.16], [0.5, 0.27, -0.42]]}, {"site": "C9", "mean": 0.53, "tensor": [[0.94, 0.29, -0.38], [0.45, 0.17, -0.25], [-0.45, -0.22, 0.46]]}, {"site": "O1", "mean": -1.42, "tensor": [[-1.14, 0.46, 0.12], [0.4, -1.38, 0.24], [-0.43, 0.66, -1.73]]}, {"site": "O2", "mean": -1.46, "tensor": [[-2.11, -0.51, 0.58], [-0.97, -0.88, 0.66], [1.41, 0.78, -1.4]]}, {"site": "O3", "mean": -1.3, "tensor": [[-0.89, 0.21, -0.29], [0.28, -0.84, -0.05], [-0.42, -0.02, -2.17]]}], "infrared_active_frequencies_cm-1": [39, 67, 91, 102, 126, 131, 143, 181, 194, 213, 216, 235, 245, 248, 273, 291, 350, 400, 410, 430, 472, 500, 555, 638, 676, 680, 697, 762, 817, 857, 894, 904, 930, 939, 955, 994, 1003, 1015, 1032, 1041, 1056, 1081, 1122, 1165, 1208, 1225, 1254, 1308, 1321, 1343, 1347, 1358, 1430, 1442, 1458, 1482, 1525, 1535, 1559, 1581, 1639, 1676, 2950, 3023, 3037, 3080, 3090, 3104, 3171, 3193, 3198, 3211], "permittivity_that_each_adds": [0.05, 0.04, 0.02, 0.05, 0.04, 0.01, 0.04, 0.03, 0.01, 0.01, 0.02, 0.14, 0.06, 0.01, 0.03, 0.02, 0.0, 0.03, 0.0, 0.01, 0.01, 0.0, 0.01, 0.01, 0.0, 0.01, 0.0, 0.0, 0.01, 0.01, 0.0, 0.0, 0.0, 0.0, 0.02, 0.0, 0.0, 0.0, 0.0, 0.01, 0.03, 0.0, 0.0, 0.0, 0.0, 0.0, 0.0, 0.0, 0.0, 0.0, 0.0, 0.0, 0.01, 0.0, 0.0, 0.0, 0.0, 0.01, 0.02, 0.01, 0.0, 0.0, 0.04, 0.0, 0.0, 0.0, 0.0, 0.0, 0.0, 0.0, 0.0, 0.0], "other_optical_frequencies_cm-1": [52, 66, 89, 99, 122, 133, 145, 152, 165, 207, 220, 225, 245, 255, 297, 342, 410, 412, 433, 471, 535, 554, 627, 676, 678, 722, 764, 850, 866, 897, 904, 906, 964, 1008, 1011, 1022, 1028, 1039, 1063, 1076, 1090, 1099, 1119, 1225, 1249, 1254, 1309, 1312, 1342, 1353, 1356, 1380, 1437, 1446, 1455, 1470, 1521, 1540, 1563, 1578, 1639, 1678, 2944, 3008, 3038, 3061, 3089, 3102, 3171, 3193, 3200, 3212], "highest_polar_longitudinal_frequency_cm-1": 3211}, "structure": {"cell": {"a": 7.643, "b": 7.73, "c": 8.967, "alpha": 65.48, "beta": 71, "gamma": 79.57}, "sites": [["N", "2i", 0.1972, 0.1677, 0.9547], ["N", "2i", 0.2361, 0.4529, 0.3338], ["H", "2i", 0.0419, 0.2958, 0.4826], ["H", "2i", 0.1702, 0.3445, 0.7147], ["H", "2i", 0.1902, 0.8092, 0.564], ["H", "2i", 0.2182, 0.05, 0.4244], ["H", "2i", 0.2302, 0.6065, 0.0824], ["H", "2i", 0.2428, 0.0104, 0.1894], ["H", "2i", 0.4547, 0.5135, 0.6276], ["H", "2i", 0.4694, 0.8309, 0.8771], ["H", "2i", 0.4795, 0.7986, 0.6373], ["H", "2i", 0.48, 0.1447, 0.5808], ["Cu", "1a", 0, 0, 0], ["C", "2i", 0.1395, 0.9984, 0.6885], ["C", "2i", 0.2469, 0.9415, 0.5402], ["C", "2i", 0.2541, 0.3094, 0.8011], ["C", "2i", 0.2939, 0.1246, 0.0675], ["C", "2i", 0.3033, 0.5667, 0.1792], ["C", "2i", 0.4125, 0.4032, 0.7535], ["C", "2i", 0.4547, 0.9099, 0.5206], ["C", "2i", 0.4532, 0.2136, 0.0298], ["C", "2i", 0.4798, 0.6477, 0.1329], ["O", "2i", 0.0226, 0.1376, 0.6706], ["O", "2i", 0.0694, 0.3895, 0.3606], ["O", "2i", 0.1697, 0.8977, 0.8325]], "relaxed_in": "r²SCAN+rVV10", "starting_structure": "a measured one from the Crystallography Open Database"}, "ground_state": {"method": "r²SCAN+rVV10", "program": "dft", "energy_above_hull_meV_per_atom": 265, "magnetic_order": "ferromagnetic", "kind_of_order_is_decided_in_this_method": false}, "notes_on_the_results": {"notes": ["Of the 0.89 that the ions add to the mean permittivity, 0.14 comes from the vibration at 235 cm⁻¹ (kinetic energy 36% O, 20% N, 20% C and 19% Cu). The polar vibrations' mean frequency, weighted by what each adds and taken over inverse squares, is 123 cm⁻¹.", "The lowest optical vibration's kinetic energy is 53% C, 17% O, 12% H and 10% N, and the highest one's 91% H.", "The lowest vibration at Γ, at 39 cm⁻¹, is too near zero to tell whether the crystal would distort.", "A proton lies in a short hydrogen bond, which harmonic vibrations describe poorly.", "The structure's symmetry forbids piezoelectricity.", "For comparison, the crystal was relaxed again and calculated wholly in PBEsol, with a U of 7 eV on Cu, without dispersion forces. Its volume there is 25.4% larger. Its gap on the k-mesh is then 1.90 eV. That gives a mean electronic permittivity of 2.58 and a static one of 3.33, with the lowest vibration at 29 cm⁻¹. That relaxation, and any run in PBEsol with phonons or Berry phases, count in this record's times, but not in its values.", "The remaining notes are on the crystal's structure and ground state.", "Its volume ends 7% smaller and its cell's b ends 6% shorter than in the measured structure from which it began. The calculation leaves out thermal and zero-point expansion.", "The magnetic order is undecided, since the lowest states are too close to rank with confidence. The spins lie 7.6 Å or more apart and hardly couple, so they would be paramagnetic at all but the lowest temperatures.", "The gap depends on the order: in r²SCAN+rVV10 and on the same k-points, another state, with opposed spins and no net moment, has a gap that is 0.09 eV wider."]}, "run_times": {"this_property": ["r²SCAN+rVV10 finite-difference Γ-point phonons with their ground state (49 atoms, 36 k-points, spin-polarised): 22 min on 16 vCPUs (AMD EPYC).", "r²SCAN+rVV10 single point with Berry-phase polarisation, 148 runs (49 atoms, 4×4×4 k-mesh, spin-polarised): 19 s to 2.2 min each on 16 vCPUs, summing to 88 min.", "HSE06 single point (49 atoms, 12 k-points, spin-polarised): 23 s on 16 vCPUs (AMD EPYC).", "HSE06 DFPT permittivity and Born charges with their ground state (49 atoms, 12 k-points, further k-points of its own for the field's response, spin-polarised): 3.6 min on 32 vCPUs (AMD EPYC).", "PBEsol+U single point, 2 runs (49 atoms, 3×3×3 k-mesh, spin-polarised): 7 to 10 s each on 16 vCPUs (AMD EPYC).", "PBEsol+U search for the lowest filling of the orbitals (49 atoms, 8 k-points, spin-polarised, light settings): 18 s on 4 vCPUs (AMD EPYC).", "PBEsol+U relaxation, 3 runs (49 atoms, spin-polarised): from 14 s (3×3×3 k-mesh, 2 steps) to 69 s (3×3×3 k-mesh, 20 steps) on 16 vCPUs, summing to 2.1 min.", "PBEsol+U single point with band energies, 2 runs (49 atoms, 80 k-points, spin-polarised): 32 s (bands at 30 k-points) and 64 s (bands at 108 k-points) on 16 vCPUs (AMD EPYC).", "PBEsol+U DFPT Γ-point phonons, permittivity and Born charges with their ground state (49 atoms, 36 k-points, further k-points of its own for the field's response, spin-polarised): 6.8 min on 16 vCPUs (Intel Xeon).", "Together these used 34 vCPU-hours."]}}